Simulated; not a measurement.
{"formula": "Rb4SeS", "space_group": "P4/mmm", "property": "relaxed structure and formation energy", "method": {"name": "r²SCAN+rVV10", "program": "dft"}, "notes": ["A learned potential took the relaxation's first steps, and DFT finished it. No distortion of lower symmetry was looked for, except any that an order of spins or orbitals brings, so the crystal may be unstable against one.", "The hull is built from a list of measured and predicted phases of these elements, in the same method. Most of those were relaxed by a learned potential and then loosely by DFT, which in a few left the potential's cell as it was.", "The formation energy is relative to bcc Rb, trigonal Se and orthorhombic S₈.", "Our list of phases has no other structure of this formula, so none was compared.", "The gap in r²SCAN+rVV10 is typically 20 to 30% too narrow, by our tests."], "structure": {"cell": {"a": 5.541, "c": 7.855}, "sites": [["Rb", "4i", 0, 0.5, 0.2573], ["Se", "1a", 0, 0, 0], ["S", "1d", 0.5, 0.5, 0.5]], "relaxed_in": "r²SCAN+rVV10", "before_relaxation": {"source": "a calculated one from the Open Quantum Materials Database", "space_group": "P4/mmm", "cell": {"a": 5.616, "c": 7.957}, "sites": [["Rb", "4i", 0, 0.5, 0.2569], ["Se", "1a", 0, 0, 0], ["S", "1d", 0.5, 0.5, 0.5]]}}, "values": {"formation_energy_eV_per_atom": -1.242, "energy_above_hull_meV_per_atom": 4, "cohesive_energy_eV_per_atom": 2.76, "band_gap_eV": 2.18, "gap_is_direct": false, "least_direct_gap_eV": 2.19, "density_g_per_cm3": 3.12, "volume_Å3_per_atom": 40.2, "magnetic_order": "none", "dimensions_of_bonding": 3, "is_polar": false, "nearest_neighbours_Å": {"Rb–S": 3.36, "Rb–Se": 3.43}, "neighbours": {"Rb": "2 S at 3.36 Å and 2 Se at 3.43 Å [RbS₂Se₂ tetrahedron]", "Se": "8 Rb at 3.43 Å [SeRb₈ cube]", "S": "8 Rb at 3.36 Å [SRb₈ cube]"}, "shortest_distances_of_other_pairs_Å": {"Rb–Rb": 3.81}, "lowest_mixture_of_other_formulas": [{"formula": "Rb2S", "space_group": "Fm-3m", "share_of_atoms": 0.5, "formation_energy_eV_per_atom": -1.227, "structure_is_from": "the Materials Project"}, {"formula": "Rb2Se", "space_group": "Pnma", "share_of_atoms": 0.5, "formation_energy_eV_per_atom": -1.264, "structure_is_by_analogy": true}], "energy_above_that_mixture_meV_per_atom": 4}, "notes_on_the_results": {"notes": ["The Rb₂Se in the mixture lies 3 meV per atom below a measured form, which is in space group Fm-3m (COD 1535077).", "The relaxed crystal is itself among the listed phases, one from OQMD.", "No moments survive from a start with parallel spins.", "The band gap is indirect, from M to Γ. The least direct gap lies at Γ."], "on_the_method": {"known_error": "On compounds with a large volume per atom in our tests, it missed measured formation enthalpies by 0.06 eV per atom and volumes by 1.7% on average. Its competing phases and elements may have used any of our builds. Put on one zero, their energies agreed within 0.13 meV per atom in nine of ten, but about one magnetic run in fifty ended in another state."}}, "run_times": {"relaxation_and_ground_state": ["The learned potential PET-MAD, first guess at the structure, which DFT may not use (6 atoms): 11 s on 4 vCPUs (AMD EPYC).", "r²SCAN+rVV10 single point (6 atoms, 36 k-points, spin-polarised): 6 s on 4 vCPUs (Intel Xeon).", "r²SCAN+rVV10 relaxation, 2 runs (6 atoms): 8 s (36 k-points, 4 steps) and 9 s (150 k-points, 2 steps) on 4 vCPUs (Intel Xeon).", "r²SCAN+rVV10 single point with band energies, 2 runs (6 atoms, 36 k-points): 6 s (bands at 20 k-points) and 10 s (bands at 46 k-points) on 4 vCPUs (Intel Xeon).", "Together these used 3.3 vCPU-minutes."]}}